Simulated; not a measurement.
{"material": "amorphous Ni₅₅Mo₄₅", "nominal_atomic_percent": {"Mo": 45.0, "Ni": 55.0}, "how_its_cells_were_made": "The learned potential PET-MAD-S 1.6 cooled 6 melts of about 100 atoms (starting temperature 1800 to 2000 K) at 14 to 140 K/ps, with its pressure corrected to DFT's, to 45% of their starting temperature, and then to 300 K in a few ps. VASP, in r²SCAN at one k-point, without spin, then relaxed each glass's atoms and volume at 0 K. So fast a quench leaves more disorder than a real glass has, and the composition may really crystallise or unmix.", "cell": "Number 1 of 6. One cell's values scatter about the glass's.", "atoms_in_the_cell": {"Mo": 45, "Ni": 55}, "structure": {"method": "A learned potential's quench, relaxed in r²SCAN by VASP.", "cubic_cell_side_angstrom": 10.889, "positions_angstrom": {"Mo": [[1.81, 5.87, 8.61], [9.81, 1.92, 8.1], [8.49, 6.02, 6.77], [7.79, 8.44, 6.14], [0.8, 8.98, 4.22], [1.31, 10.35, 10.07], [5.51, 1.41, 4.9], [0.65, 0.63, 5.87], [10.56, 2.78, 5.02], [5.22, 3.51, 3.56], [10.02, 0.55, 3.51], [9.5, 3.0, 2.18], [3.84, 5.51, 4.85], [6.81, 1.93, 7.1], [8.11, 10.53, 7.81], [8.62, 0.64, 1.35], [3.94, 7.14, 9.67], [3.67, 1.66, 2.68], [5.73, 5.28, 10.6], [6.8, 4.67, 5.09], [7.58, 10.8, 4.15], [8.81, 8.63, 0.7], [3.86, 1.55, 7.2], [1.12, 6.08, 0.14], [5.35, 2.92, 9.33], [2.84, 4.38, 2.28], [0.13, 5.1, 2.51], [2.7, 2.58, 4.93], [5.53, 0.12, 8.7], [10.58, 7.68, 7.29], [5.34, 0.62, 0.33], [8.5, 8.17, 8.9], [0.21, 9.91, 1.53], [7.28, 3.26, 0.48], [10.79, 4.78, 6.86], [6.24, 8.19, 10.48], [5.74, 6.87, 5.94], [8.42, 4.12, 9.01], [2.14, 6.71, 3.15], [10.25, 6.95, 4.57], [4.77, 10.23, 3.24], [1.68, 6.8, 5.97], [3.04, 10.81, 5.1], [5.63, 10.13, 6.07], [6.69, 7.24, 1.91]], "Ni": [[4.34, 5.09, 8.25], [1.07, 2.74, 2.93], [9.26, 4.71, 4.37], [2.66, 9.11, 2.71], [1.55, 9.27, 6.52], [9.76, 9.66, 5.6], [1.92, 8.41, 8.67], [2.89, 10.76, 1.03], [7.44, 10.26, 10.29], [9.78, 10.85, 10.07], [5.27, 5.36, 2.16], [3.51, 8.39, 5.09], [3.36, 1.06, 9.65], [6.8, 9.87, 1.82], [0.13, 7.65, 1.93], [1.17, 2.59, 7.29], [6.48, 8.62, 4.04], [9.65, 2.42, 10.58], [7.79, 6.69, 4.14], [3.72, 7.29, 7.23], [6.38, 1.49, 2.4], [2.56, 4.46, 6.71], [4.86, 3.16, 0.98], [3.83, 9.61, 9.91], [3.27, 4.66, 10.63], [1.27, 4.7, 4.62], [0.43, 1.3, 1.1], [1.9, 0.31, 7.91], [8.98, 8.85, 3.2], [0.21, 4.0, 9.25], [1.58, 0.4, 3.17], [6.52, 4.42, 7.53], [7.92, 2.51, 4.11], [8.59, 3.47, 6.39], [10.04, 6.11, 9.15], [5.87, 8.61, 8.05], [10.81, 8.24, 10.15], [9.02, 6.48, 2.04], [2.74, 3.28, 8.88], [4.76, 3.59, 6.22], [3.68, 6.63, 1.11], [9.68, 4.77, 0.36], [0.85, 3.63, 0.61], [3.69, 9.67, 7.47], [8.91, 1.08, 5.86], [8.01, 6.24, 10.68], [2.69, 2.29, 0.54], [0.96, 1.79, 9.64], [4.57, 7.45, 3.23], [2.13, 8.36, 0.46], [7.54, 4.66, 2.61], [4.56, 8.88, 1.18], [6.64, 6.46, 8.58], [10.64, 10.06, 7.97], [7.61, 1.59, 9.56]]}}, "density": {"method": "The volume that VASP's r²SCAN gave after the learned potential's quench.", "known_error": "Against 31 measured amorphous metals it was 3% high on average, and its root-mean-square error in a change was 9%.", "g_per_cm3": 9.7}, "resistivity": {"method": "Calculated by the Kubo–Greenwood formula, in r²SCAN without spin, by our plane-wave PAW DFT code, at 500 eV on a shifted 3×3×3 mesh. The formula's delta function is broadened to a half-width of 0.1 eV at 1/e of its height. The conductivity is averaged over the axes. The structure is VASP's relaxed one, with no thermal motion, so the temperature enters only by the Fermi function. Spin–orbit coupling, localisation beyond the cell, and a real sample's impurities, voids and surfaces are left out.", "known_error": "It narrowly missed our bar on 93 measured amorphous metals with under 40% of Mn, Fe and Co. It was about 10% low on average, and the root-mean-square error of the logarithm was 26% (32% among films), against 53% for one constant. By a split made afterwards, the 71 that are based on transition metals give 21% against 28%, with 83% of clearly different pairs in the right order, where our bar is 85%. All ten that measure over 300 µΩ cm came out at 0.4 to 0.7 of that. Only one of the 93 held nitrogen, and none was a boride or phosphide of an early transition metal.", "at_300_k_microohm_cm": 118.0, "at_other_broadenings_microohm_cm": {"0.05 eV": 123.0, "0.2 eV": 115.0, "0.4 eV": 114.0}, "notes_on_the_results": {"cautions": ["Among the checked alloys that were calculated at 100 to 200 µΩ cm, one constant did as well as this method (22%), so a small difference from another such alloy may not be real."]}}, "density_of_states": {"method": "Our sums over the same levels, in r²SCAN without spin, by our plane-wave PAW DFT code, each broadened by exp(−x²/s²) with s = 0.15 eV, and counting both spins.", "known_error": "It wasn't checked against measurements. A measured Sommerfeld coefficient is larger than the bare one, by the electrons' coupling to vibrations and spins.", "at_the_fermi_level_per_ev_and_atom": 0.98}, "run_times": ["r²SCAN ground state and Kubo–Greenwood sums in our DFT code (100 atoms): 292 s on 16 vCPUs (AMD EPYC)."]}